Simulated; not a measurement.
{"formula": "Zr2Ru5GeSi2", "space_group": "P4/mbm", "property": "optical response and colour of a metal", "method": {"name": "r²SCAN", "program": "dft", "known_error": "In our tests on 21 metals, its reflectance near 633 nm missed the measured one by 4 percentage points in the median, but by 19 to 28 in copper, TiN and AuAl₂, and in an earlier test by 38 in VN."}, "notes": ["The spectrum is that of independent particles, without local fields or spin–orbit coupling. The free electrons' damping isn't calculated, but taken as 0.1 eV. The transitions between bands are smeared by 0.1 eV, and their lifetimes, which would smooth peaks and dips, are left out.", "A reflectance is a flat surface's at normal incidence, and the colour is that of its mirror reflection in daylight. They and ε are means over polarisations. The film is free-standing and has that mean ε, and the sunlight is AM1.5G. The sphere is far smaller than the wavelength, and a value for a range is a mean over photon energy. The dip is the lowest clear local minimum from 390 to 750 nm, and its place is only rough.", "The lowest plasmon is taken as the first energy at which ε₁ rises through zero with an ε₂ under 2, or under 5 if that zero is sharp. The strongest peak of energy loss can lie far higher. Over 8 eV ε₁ often grazes zero, so the plasmon can be many eV wide, and another zero could have counted. Its energy hasn't been tested against measurement."], "caution": "Some of these results are doubtful; see the notes after them.", "values": {"unscreened_plasma_energy_of_free_electrons_eV": 2.46, "least_unscreened_plasma_energy_over_polarisations_eV": 1.1, "polarisation_of_plasmon_and_onset": "along c", "lowest_plasmon_eV": 20.99, "interband_onset_eV": null, "reflectance_percent": {"450 nm": 50, "550 nm": 46, "633 nm": 51, "650 nm": 52}, "permittivity_at_633_nm": {"ε1": 10, "ε2": 23}, "dip_in_reflectance": {"wavelength_nm": 540, "reflectance_percent": 46}, "interband_ε2": {"0.5 eV": 12, "0.75 eV": 14, "1 eV": 13, "1.25 eV": 16, "1.5 eV": 23, "2 eV": 22, "3 eV": 21, "5 eV": 12}, "colour_CIELAB": {"L*": 74, "a*": 4, "b*": -3, "C*": 5}, "sunlight_absorbed_by_an_opaque_piece_percent": 50, "daylight_through_a_10_nm_film_percent": 23, "width_of_hyperbolic_range_eV": 0.37, "absorption_of_a_small_sphere_in_water_um2_per_um3": {"400 to 700 nm": 8.4, "700 to 1350 nm": 2.8}, "mean_interband_ε2_from_800_to_2500_nm": 15}, "structure": {"cell": {"a": 9.72, "c": 3.162}, "sites": [["Zr", "4g", 0.1727, 0.6727, 0], ["Ru", "2c", 0, 0.5, 0.5], ["Ru", "8j", 0.067, 0.2046, 0.5], ["Ge", "2a", 0, 0, 0], ["Si", "4g", 0.3719, 0.8719, 0]], "relaxed_in": "r²SCAN", "starting_structure": "a calculated one from the Alexandria database"}, "ground_state": {"method": "r²SCAN", "program": "dft", "energy_above_hull_meV_per_atom": 11, "magnetic_order": "none"}, "notes_on_the_results": {"notes": ["The free electrons' plasma energy is 2.46 eV (1.1 across c and 4.0 along c). The plasmon is given for light polarised along c, where the crystal conducts best. That polarisation's ε₁ first rises through zero at 0.85 eV, but with an ε₂ of 8.0 that is too damped to count as a plasmon. The lowest zero that is sharp, or has little loss, is the plasmon at 20.99 eV.", "Up to 8 eV, the mean ε₂ of the transitions between bands has local peaks of 25 at 1.8 eV and 22 at 2.9 eV. For light polarised along c, the ε₂ of the transitions between bands is already over 1 at 0.3 eV, the lowest energy that is looked at, so no onset is given. A clear window, in which it stays under 1 just above the plasmon, is looked for only where the plasmon lies under 5 eV.", "At 633 nm, depending on the polarisation, it reflects 54% across c and 45% along c, a contrast of 9 points.", "Between 0.5 and 5 eV, a small sphere of it in water absorbs with its most prominent peak at 0.82 eV, where its cross-section for each volume is 4.2 μm² per μm³ and ε is −2.0 + 8.3i for the polarisation that absorbs most. By 5 eV that cross-section has risen further, to 42. The sphere's plasmon needs ε₁ near −3.5 and a small ε₂.", "From 0.35 eV to 0.72 eV the crystal is hyperbolic: ε₁ is negative for one polarisation and positive for another, and in both larger in size than ε₂. The loss matters least at 0.55 eV, where ε is 29 + 15i across c and −33 + 16i along c. Its lower end is set by the positive ε₁, and just beyond it ε is 20 + 22i across c. Its upper end is set by the negative ε₁, and just beyond it ε is −8.9 + 9.6i along c.", "Its free electrons move almost only along one direction. Such a metal often opens a gap by a Peierls distortion, which needs a larger cell or less symmetry than the relaxation allows."]}, "run_times": {"this_property": ["r²SCAN single point with independent-particle optics (20 atoms, 224 k-points, 112-point k-mesh for the optics, 289 bands, k·p interpolation between the k-points): 6.4 min on 4 vCPUs (Intel Xeon)."]}}